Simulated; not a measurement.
{"formula": "Pd3Cu3Au2", "space_group": "Pmmm", "property": "electric field gradients and quadrupole couplings", "method": {"name": "r²SCAN", "program": "our DFT code", "known_error": "These runs use's own PAW data, which differ from the ground state's."}, "notes": ["The gradients are for atoms at rest. Vzz is the tensor's principal value of largest size. A coupling is the size of eQVzz/h, for the isotope's tabulated quadrupole moment Q (Stone, IAEA, INDC(NDS)-0833, 2021). A site's number counts its element's sites in the structure's order.", "Spin–orbit coupling is left out, which can move the gradients at and beside Au. In our tests it moved some heavy elements' by next to nothing, and Bi's in Bi₂Se₃ by over half."], "caution": "Some of these results are doubtful; see the notes after them.", "values": {"sites": {"Pd1": {"Vzz_1e21_V_per_m2": 1.68, "asymmetry": 0.39, "isotope": "105Pd", "quadrupole_coupling_size_MHz": 26.9, "highest_NQR_line_MHz": 7.83}, "Pd2": {"Vzz_1e21_V_per_m2": 3.57, "asymmetry": 0.05, "isotope": "105Pd", "quadrupole_coupling_size_MHz": 57.0, "highest_NQR_line_MHz": 17.1}, "Pd3": {"Vzz_1e21_V_per_m2": 2.52, "asymmetry": 0.44, "isotope": "105Pd", "quadrupole_coupling_size_MHz": 40.1, "highest_NQR_line_MHz": 11.6}, "Cu1": {"Vzz_1e21_V_per_m2": -1.73, "asymmetry": 0.5, "isotope": "63Cu", "quadrupole_coupling_size_MHz": 9.23, "highest_NQR_line_MHz": 4.8}, "Cu2": {"Vzz_1e21_V_per_m2": -0.76, "asymmetry": 0.42, "isotope": "63Cu", "quadrupole_coupling_size_MHz": 4.04, "highest_NQR_line_MHz": 2.08}, "Au": {"Vzz_1e21_V_per_m2": 7.28, "asymmetry": 0.81, "Vzz_axis": "along a", "isotope": "197Au", "quadrupole_coupling_size_MHz": 96.3, "highest_NQR_line_MHz": 53.2}}}, "structure": {"cell": {"a": 3.724, "b": 3.948, "c": 7.814}, "sites": [["Pd", "1a", 0, 0, 0], ["Pd", "1c", 0, 0, 0.5], ["Pd", "1f", 0.5, 0.5, 0], ["Cu", "1h", 0.5, 0.5, 0.5], ["Cu", "2s", 0.5, 0, 0.2511], ["Au", "2r", 0, 0.5, 0.258]], "relaxed_in": "r²SCAN", "starting_structure": "a calculated one from the Alexandria database"}, "ground_state": {"method": "r²SCAN", "program": "our DFT code", "energy_above_hull_meV_per_atom": 28, "magnetic_order": "none"}, "notes_on_the_results": {"notes": ["By Löwdin's projections in our DFT code, Au's d orbitals hold 9.74 electrons, and dxy + dx²−y² − (dxz + dyz)/2 − dz² is 0.00, with z along the axis of Vzz. These counts move charge from anions to cations, so they compare only between sites with like neighbours, and to about 0.03 electron. A positive imbalance makes Vzz more positive, but uneven p orbitals, which aren't counted, often outweigh it.", "The gradient at Pd1, Pd2 and Pd3 is what is left of large parts that cancel. In our repeats of gradients over 0.3 × 10²¹ V/m² that passed our other checks, our DFT code's and VASP's sizes differed by over a quarter at 3 of 36 sites of Pd.", "The gradient at Au is less sure than the known error says. Those of linear gold(I) were 11 to 38% too small, and those of square-planar gold(III) up to 1.9 mm/s off, most of all where the measured one is near zero.", "At Pd1, Pd2, Pd3, Cu1 and Cu2, a coarser mesh of k-points may change the gradient by up to a quarter, or by 0.04 × 10²¹ V/m² where it is small.", "Where the asymmetry is near 1, Vzz's sign and axis say little."]}, "run_times": {"this_property": ["Our DFT code, r²SCAN single point with electric field gradients (8 atoms, 3,360 k-points): 74 s on 4 vCPUs (Intel Xeon).", "Our DFT code, r²SCAN single point with electric field gradients on a coarser k-mesh as a check (8 atoms, 1,584 k-points): 62 s on 4 vCPUs (Intel Xeon).", "Our DFT code, r²SCAN single point (8 atoms, 770 k-points): 44 s on 4 vCPUs (AMD EPYC).", "Together these used 12 vCPU-minutes."]}}